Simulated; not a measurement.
{"formula": "YFe2SiP", "space_group": "I4mm", "property": "relaxed structure and formation energy", "method": {"name": "r²SCAN", "program": "dft", "known_error": "On magnetic metals in our tests, it missed measured formation enthalpies by 0.08 eV per atom and volumes by 2% on average. Its competing phases and elements may have used one too. Put on one zero, their energies agreed within 0.13 meV per atom in nine of ten, but about one magnetic run in fifty ended in another state."}, "notes": ["A learned potential took the relaxation's first steps, and DFT finished it. No distortion of lower symmetry was looked for, except any that an order of spins or orbitals brings, so the crystal may be unstable against one.", "The hull is built from a list of measured and predicted phases of these elements, in the same method. Most of those were relaxed by a learned potential and then loosely by DFT, which in a few left the potential's cell as it was.", "In our tests the cohesive energies of 22 transition metals missed by 0.4 eV per atom on average, and a compound carries its elements' errors in proportion.", "The states at the Fermi level are averaged over about 0.1 eV.", "Our list of phases has no other structure of this formula, so none was compared.", "r²SCAN puts the magnetic metals Cr, Fe and Co too low in energy beside many of their compounds, so one that has been made can seem unstable, most of all where that element is among its competing phases. In our tests, the formation energies of CoSb, Co₂P, Zr₂Co, HfCo₂, FeGe, FeSi and Cr₃Si lay about 0.1 to 0.2 eV per atom above measured ones, but those of Pt's alloys with Cr or Fe (CrPt₃, FePt, FePt₃ and Fe₃Pt) lay about as far below.", "r²SCAN can give a metal moments that are too large, or that the real one lacks, and can choose the wrong order."], "caution": "Some of these results are doubtful; see the notes after them.", "structure": {"cell": {"a": 3.888, "c": 9.782}, "sites": [["Y", "2a", 0, 0, 0], ["Fe", "4b", 0, 0.5, 0.2446], ["Si", "2a", 0, 0, 0.3723], ["P", "2a", 0, 0, 0.6221]], "relaxed_in": "r²SCAN", "before_relaxation": {"source": "a calculated one from the Open Quantum Materials Database", "space_group": "I4mm", "cell": {"a": 3.888, "c": 9.469}, "sites": [["Y", "2a", 0, 0, 0], ["Fe", "4b", 0, 0.5, 0.2456], ["Si", "2a", 0, 0, 0.3679], ["P", "2a", 0, 0, 0.6341]]}}, "values": {"formation_energy_eV_per_atom": -0.736, "energy_above_hull_meV_per_atom": 154, "cohesive_energy_eV_per_atom": 5.04, "band_gap_eV": 0.0, "states_at_fermi_level_per_eV_per_atom": 0.51, "unenhanced_sommerfeld_coefficient_mJ_per_K2_per_mol_of_atoms": 1.19, "density_g_per_cm3": 5.83, "volume_Å3_per_atom": 14.79, "magnetic_order": "antiferromagnetic", "kind_of_order_is_decided_in_this_method": true, "net_moment_μB_per_formula_unit": 0.0, "dimensions_of_bonding": 3, "is_polar": true, "nearest_neighbours_Å": {"Fe–P": 2.28, "Fe–Si": 2.31, "Y–P": 3.0}, "neighbours": {"Y": "4 P at 3.00 Å, 4 Si at 3.02 Å and 8 Fe (4 at 3.08 and 4 at 3.17 Å) [1 more P at 3.70 Å]", "Fe": "2 P at 2.28 Å, 2 Si at 2.31 Å, 4 Fe at 2.75 Å and 4 Y (2 at 3.08 and 2 at 3.17 Å)", "Si": "4 Fe at 2.31 Å, 1 P at 2.44 Å and 4 Y at 3.02 Å", "P": "4 Fe at 2.28 Å, 1 Si at 2.44 Å and 4 Y at 3.00 Å"}, "shortest_distances_of_other_pairs_Å": {"Y–Y": 3.89, "Si–Si": 3.89}, "lowest_mixture_of_other_formulas": [{"formula": "Fe3Si", "space_group": "Pm-3n", "share_of_atoms": 0.4, "formation_energy_eV_per_atom": -0.217, "structure_is_from": "our own calculations"}, {"formula": "YP", "space_group": "Fm-3m", "share_of_atoms": 0.4, "formation_energy_eV_per_atom": -1.872, "structure_is_from": "the Materials Project"}, {"formula": "FeSi", "space_group": "P2_13", "share_of_atoms": 0.2, "formation_energy_eV_per_atom": -0.276, "structure_is_from": "the Materials Project"}], "energy_above_that_mixture_meV_per_atom": 154}, "notes_on_the_results": {"notes": ["Through its 4 P, Y shares edges with 4 Y, and corners with 4 Y (Y–P–Y 133°). That count leaves out Fe and Si.", "The formation energy is relative to hcp Y (ferromagnetic in r²SCAN, unlike the real metal; the moments lower that metal by about 40 meV per Y atom), ferromagnetic bcc Fe, diamond Si and black P (measured enthalpies usually start from red P or else from white P, which lies higher).", "The Fe₃Si in the mixture lies 15 meV per atom below a measured form, which is in space group Fm-3m (COD 9015475).", "In its magnetic order, a distortion strains the crystal by up to 1.4%, which is averaged out in the structure that is given."]}, "run_times": {"relaxation_and_ground_state": ["The learned potential PET-OMat, first guess at the structure, which DFT may not use (5 atoms): 12 s on 4 vCPUs (AMD EPYC).", "r²SCAN single point, 25 runs: from 6 s (5 atoms, 800 k-points, light settings) to 48 s (5 atoms, 1,568 k-points, spin-polarised) on 4 vCPUs (AMD EPYC), summing to 9.0 min.", "r²SCAN single point, 5 runs (spin-polarised): from 25 s (10 atoms, 640 k-points) to 65 s (20 atoms, 150 k-points, light settings) on 16 vCPUs (AMD EPYC), summing to 3.3 min.", "r²SCAN relaxation, 2 runs (5 atoms, 512 k-points): 14 s (5 steps) and 28 s (spin-polarised, 8 steps) on 4 vCPUs (AMD EPYC).", "r²SCAN relaxation, 4 runs (spin-polarised): from 11 s (5 atoms, 1,125 k-points, 4 steps) to 24 s (10 atoms, 240 k-points, 7 steps) on 16 vCPUs (AMD EPYC), summing to 73 s.", "r²SCAN single point with band energies (10 atoms, 640 k-points, bands at 246 k-points, spin-polarised): 43 s on 16 vCPUs (AMD EPYC).", "Together these used 2.1 vCPU-hours."]}}